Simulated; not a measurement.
{"formula": "Ca4Zn3Ga5", "space_group": "Pm", "property": "electric field gradients and quadrupole couplings", "method": {"name": "r²SCAN", "program": "dft", "known_error": "In our tests on 74 crystals, 83 quadrupole couplings of various elements lay typically 10% from the measured ones, and within 25% four times in five, though small ones can be far off."}, "notes": ["The gradients are for atoms at rest. Vzz is the tensor's principal value of largest size. A coupling is the size of eQVzz/h, for the isotope's tabulated quadrupole moment Q (Stone, IAEA, INDC(NDS)-0833, 2021). A site's number counts its element's sites in the structure's order."], "values": {"sites": {"Ca1": {"Vzz_1e21_V_per_m2": 0.84, "asymmetry": 0.43, "isotope": "43Ca", "quadrupole_coupling_size_MHz": 0.83, "highest_NQR_line_MHz": 0.174}, "Ca2": {"Vzz_1e21_V_per_m2": 0.82, "asymmetry": 0.15, "isotope": "43Ca", "quadrupole_coupling_size_MHz": 0.81, "highest_NQR_line_MHz": 0.173}, "Ca3": {"Vzz_1e21_V_per_m2": 0.92, "asymmetry": 0.06, "isotope": "43Ca", "quadrupole_coupling_size_MHz": 0.907, "highest_NQR_line_MHz": 0.194}, "Ca4": {"Vzz_1e21_V_per_m2": 0.98, "asymmetry": 0.6, "isotope": "43Ca", "quadrupole_coupling_size_MHz": 0.968, "highest_NQR_line_MHz": 0.2}, "Zn1": {"Vzz_1e21_V_per_m2": 4.16, "asymmetry": 0.15, "isotope": "67Zn", "quadrupole_coupling_size_MHz": 12.3, "highest_NQR_line_MHz": 3.66}, "Zn2": {"Vzz_1e21_V_per_m2": 3.69, "asymmetry": 0.1, "isotope": "67Zn", "quadrupole_coupling_size_MHz": 10.9, "highest_NQR_line_MHz": 3.26}, "Zn3": {"Vzz_1e21_V_per_m2": 2.95, "asymmetry": 0.05, "isotope": "67Zn", "quadrupole_coupling_size_MHz": 8.69, "highest_NQR_line_MHz": 2.61}, "Ga1": {"Vzz_1e21_V_per_m2": 5.63, "asymmetry": 0.0, "Vzz_axis": "towards a neighbouring Zn", "isotope": "69Ga", "quadrupole_coupling_size_MHz": 23.3, "highest_NQR_line_MHz": 11.6}, "Ga2": {"Vzz_1e21_V_per_m2": 3.3, "asymmetry": 0.66, "Vzz_axis": "at 80° to its shortest bond (to Ga)", "isotope": "69Ga", "quadrupole_coupling_size_MHz": 13.6, "highest_NQR_line_MHz": 7.29}, "Ga3": {"Vzz_1e21_V_per_m2": 6.01, "asymmetry": 0.22, "Vzz_axis": "towards a neighbouring Ga", "isotope": "69Ga", "quadrupole_coupling_size_MHz": 24.8, "highest_NQR_line_MHz": 12.5}, "Ga4": {"Vzz_1e21_V_per_m2": 5.27, "asymmetry": 0.32, "Vzz_axis": "at 75° to its shortest bond (to Zn)", "isotope": "69Ga", "quadrupole_coupling_size_MHz": 21.8, "highest_NQR_line_MHz": 11.1}, "Ga5": {"Vzz_1e21_V_per_m2": 3.32, "asymmetry": 0.23, "Vzz_axis": "at 81° to its shortest bond (to Ga)", "isotope": "69Ga", "quadrupole_coupling_size_MHz": 13.7, "highest_NQR_line_MHz": 6.93}}}, "structure": {"cell": {"a": 7.291, "b": 4.445, "c": 7.671, "beta": 89.99}, "sites": [["Ca", "1a", 0, 0, 0], ["Ca", "1a", 0.494, 0, 0.0869], ["Ca", "1b", 0.0008, 0.5, 0.5881], ["Ca", "1b", 0.4958, 0.5, 0.5017], ["Zn", "1a", 0.1904, 0, 0.3788], ["Zn", "1a", 0.6872, 0, 0.713], ["Zn", "1b", 0.3082, 0.5, 0.8773], ["Ga", "1a", 0.3, 0, 0.7059], ["Ga", "1a", 0.8006, 0, 0.3872], ["Ga", "1b", 0.193, 0.5, 0.2062], ["Ga", "1b", 0.6902, 0.5, 0.8791], ["Ga", "1b", 0.8086, 0.5, 0.2069]], "relaxed_in": "r²SCAN", "starting_structure": "a guess, made by putting other elements into another crystal's structure, and relaxing or resizing it with learned potentials"}, "ground_state": {"method": "r²SCAN", "program": "dft", "energy_above_hull_meV_per_atom": 2, "magnetic_order": "none"}, "notes_on_the_results": {"notes": ["By Löwdin's projections, Ga1's p orbital along the axis of Vzz holds 0.93 electrons, and the two across it 1.06 each on average; Ga3's p orbital along the axis of Vzz holds 0.78 electrons, and the two across it 1.06 each on average; Ga4's p orbital along the axis of Vzz holds 0.85 electrons, and the two across it 1.02 each on average. These counts move charge from anions to cations, so they compare only between sites with like neighbours, and to about 0.03 electron. In our tests such counts followed large changes of a gradient, but not always those of about 10%.", "At Ca1, Ca2, Ca3, Ca4, Zn1, Zn2 and Zn3, a coarser mesh of k-points may change the gradient by up to a quarter, or by 0.04 × 10²¹ V/m² where it is small."]}, "run_times": {"this_property": ["r²SCAN single point with electric field gradients, 2 runs (12 atoms): 26 s (360 k-points) and 42 s (720 k-points) on 16 vCPUs.", "r²SCAN single point (12 atoms, 360 k-points): 33 s on 16 vCPUs (AMD EPYC).", "Together these used 27 vCPU-minutes."]}}